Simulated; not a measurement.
{"formula": "Li7NpO6", "space_group": "R3", "property": "effective masses", "method": {"name": "r²SCAN without spin–orbit coupling or phonons, as the bare bands' conductivity masses, averaged over each edge's carriers at 300 K", "program": "The DFT code and BoltzTraP2 26.3.1"}, "notes": ["A carrier's mass is the harmonic mean over directions.", "The distance to the next band is the least at one k-point, among the states within 0.1 eV of the edge.", "A density-of-states mass is that of one band with both spins which would hold as many carriers.", "The moments are held in their order, which a real crystal may have lost at 300 K. Another order, even of nearly the same energy, can halve or double a heavy mass.", "Values are capped at 50 mₑ. A heavier mass is only rough, and the interpolation's noise can make it far too light.", "In reality an actinide's 5f bands are much changed by spin–orbit coupling and by correlation, which are left out, so the figures for any edge that is made of them are only a rough guide.", "Coordinates of k are in the reciprocal axes of the conventional cell.", "The remaining notes are on the crystal's structure and ground state.", "A partly filled 5f shell has several states in r²SCAN, and a calculation can end in one that is up to 0.1 eV per atom above the lowest, with another gap and another ranking of the magnetic orders.", "The ground state's moments on neptunium are the spins alone, without the orbital moments that spin–orbit coupling brings. The real moments on neptunium, and their order, may be quite different, or they may vanish.", "r²SCAN puts the filled 5f levels of neptunium too high and the empty ones too low, so the real gap may be much wider than r²SCAN's, as it was by 1.5 to 2 eV in our tests of three dioxides.", "With spin–orbit coupling a gap in r²SCAN is usually too narrow, so it needn't be nearer the real one than the gap without.", "r²SCAN can choose the wrong magnetic order, or give one to a crystal that really has none."], "caution": "Some of these results are doubtful; see the notes after them.", "values": {"electron_mass_mₑ": 28, "electron_masses_by_direction_mₑ": {"in the ab plane": 31, "along c": 23}, "electron_density_of_states_mass_mₑ": 23, "effective_density_of_conduction_states_at_300_K_per_cm3": 2.8e+21, "conduction_bottom_at": "near k = (0.22, 0.38, 1)", "distance_to_the_next_conduction_band_of_its_spin_eV": 0.0, "distance_to_the_conduction_bottom_of_the_other_spin_eV": 0.53, "hole_mass_mₑ": 19, "hole_masses_by_direction_mₑ": {"in the ab plane": 14, "along c": "over 50"}, "hole_density_of_states_mass_mₑ": 18, "effective_density_of_valence_states_at_300_K_per_cm3": 1.9e+21, "valence_top_at": "near k = (0.3, 0.31, 0.01)", "distance_to_the_next_valence_band_of_its_spin_eV": 0.37, "distance_to_the_valence_top_of_the_other_spin_eV": 2.03}, "structure": {"cell": {"a": 5.611, "c": 15.504}, "sites": [["Li", "3a", 0, 0, 0], ["Li", "9b", 0.0032, 0.3867, 0.4728], ["Li", "9b", 0.0133, 0.7258, 0.5669], ["Np", "3a", 0, 0, 0.3548], ["O", "9b", 0.0433, 0.6774, 0.1077], ["O", "9b", 0.0461, 0.3429, 0.9353]], "relaxed_in": "r²SCAN", "starting_structure": "a calculated one from the Alexandria database"}, "ground_state": {"method": "r²SCAN", "program": "dft", "energy_above_hull_meV_per_atom": 35, "magnetic_order": "ferromagnetic", "kind_of_order_is_decided_in_this_method": false}, "notes_on_the_results": {"notes": ["Spin–orbit coupling, which is left out, takes much of r²SCAN's gap, so the real masses may be far from these, and even several times lighter.", "The conduction band comes within 0.02 eV of its bottom at a point near k = (0.33, 0.31, 0.44) too.", "The valence band comes within 0.02 eV of its top at a point near k = (0.33, 0.31, 0.44) too.", "Holes, whose edge lies at a point near k = (0.3, 0.31, 0.01): 13.5 mₑ in the ab plane and 85 along c, with a harmonic mean of 18.7. Their band comes within 0.02 eV of that edge at a point near k = (0.33, 0.31, 0.44), where the gap counts as direct. Their density-of-states mass, that of one band with both spins which would hold as many carriers as all their valleys do, is 17.6 mₑ. At the edge's own wavevector, the next band of its spin lies 0.52 eV lower. Among the states within 0.1 eV of the edge, that vertical distance falls to about 0.37 eV. The other spin's edge lies about 2.03 eV lower.", "The gap of these bands, 1.25 eV, is well under HSE06's, 3.30, so their edges may be other states than the real ones, or have other shapes.", "The remaining notes are on the crystal's structure and ground state.", "The magnetic order is undecided, since the lowest states are too close to rank with confidence."], "on_the_method": {"known_error": "We have no test on magnets or on bands as narrow as its electrons' and holes', whose masses depend strongly on the functional, and whose real carriers often hop as small polarons."}}, "run_times": {"this_property": ["r²SCAN single point with band energies, 5 runs (14 atoms, 392 k-points, spin-polarised): from 16 s (bands at 2 k-points) to 90 s (bands at 320 k-points) on 16 vCPUs, summing to 4.2 min.", "BoltzTraP2, band interpolation and Boltzmann transport (14 atoms, 6 bands, 263 irreducible k-points): 9 s on 4 vCPUs (AMD EPYC).", "Together these used 68 vCPU-minutes."]}}